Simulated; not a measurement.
{"formula": "La2NCl2F", "space_group": "Ibam", "property": "electric field gradients and quadrupole couplings", "method": {"name": "r²SCAN", "program": "dft", "known_error": "In our tests on 74 crystals, 83 quadrupole couplings of various elements lay typically 10% from the measured ones, and within 25% four times in five, though small ones can be far off."}, "notes": ["The gradients are for atoms at rest. Vzz is the tensor's principal value of largest size. A coupling is the size of eQVzz/h, for the isotope's tabulated quadrupole moment Q (Stone, IAEA, INDC(NDS)-0833, 2021).", "The remaining notes are on the crystal's structure and ground state.", "The gap of a halide in r²SCAN is typically 25 to 35% too narrow, by our tests."], "caution": "Some of these results are doubtful; see the notes after them.", "structure": {"cell": {"a": 5.943, "b": 13.885, "c": 5.923}, "sites": [["La", "8j", 0.2163, 0.0907, 0], ["N", "4a", 0, 0, 0.25], ["Cl", "8j", 0.228, 0.3166, 0], ["F", "4b", 0.5, 0, 0.25]], "relaxed_in": "r²SCAN", "starting_structure": "a calculated one, made by putting other elements into a structure from the Materials Project or the Crystallography Open Database and relaxing it with the learned potential PET-OMat"}, "values": {"sites": {"La": {"Vzz_1e21_V_per_m2": 12.4, "asymmetry": 0.57, "isotope": "139La", "quadrupole_coupling_size_MHz": 61.7, "highest_NQR_line_MHz": 12.8}, "N": {"Vzz_1e21_V_per_m2": 0.66, "asymmetry": 0.94, "isotope": "14N", "quadrupole_coupling_size_MHz": 0.326, "highest_NQR_line_MHz": 0.322}, "Cl": {"Vzz_1e21_V_per_m2": 0.85, "asymmetry": 0.94, "Vzz_axis": "at 77° to its shortest bond (to La)", "isotope": "35Cl", "quadrupole_coupling_size_MHz": 1.68, "highest_NQR_line_MHz": 0.957}, "F": {"Vzz_1e21_V_per_m2": -0.97, "asymmetry": 0.38}}}, "ground_state": {"method": "r²SCAN", "program": "dft", "energy_above_hull_meV_per_atom": 0, "magnetic_order": "none"}, "notes_on_the_results": {"notes": ["By Löwdin's projections, Cl's p orbital along the axis of Vzz holds 1.83 electrons, and the two across it 1.83 each on average. These counts move charge from anions to cations, so they compare only between sites with like neighbours, and to about 0.03 electron. In our tests an imbalance of under 0.2 electron followed the gradient poorly.", "Where the asymmetry is near 1, Vzz's sign and axis say little."]}, "run_times": {"this_property": ["r²SCAN single point with electric field gradients (12 atoms, 147 k-points): 8 s on 4 vCPUs (AMD EPYC).", "r²SCAN single point (12 atoms, 147 k-points): 12 s on 4 vCPUs (AMD EPYC).", "Together these used 80 vCPU-seconds."]}}